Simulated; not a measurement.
{"formula": "Mo3Ge", "space_group": "Pm-3n", "property": "relaxed structure and formation energy", "method": {"name": "r²SCAN", "program": "dft", "known_error": "On alloys and other crystals with few anions or none in our tests, it missed measured formation enthalpies by 0.05 eV per atom and volumes by 1.5% on average."}, "notes": ["A learned potential took the relaxation's first steps, and DFT finished it. No distortion of lower symmetry was looked for, except any that an order of spins or orbitals brings, so the crystal may be unstable against one.", "The hull is built from a list of measured and predicted phases of these elements, in the same method. Most of those were relaxed by a learned potential and then loosely by DFT, which in a few left the potential's cell as it was.", "In our tests the cohesive energies of 22 transition metals missed by 0.4 eV per atom on average, and a compound carries its elements' errors in proportion.", "The states at the Fermi level are averaged over about 0.1 eV.", "The formation energy is relative to bcc Mo and diamond Ge.", "Our list of phases has no other structure of this formula, so none was compared."], "structure": {"cell": {"a": 4.934}, "sites": [["Mo", "6c", 0.25, 0, 0.5], ["Ge", "2a", 0, 0, 0]], "relaxed_in": "r²SCAN", "before_relaxation": {"source": "a calculated one from the Materials Project", "space_group": "Pm-3n", "cell": {"a": 4.94}, "sites": [["Mo", "6c", 0.25, 0, 0.5], ["Ge", "2a", 0, 0, 0]]}}, "values": {"formation_energy_eV_per_atom": -0.155, "energy_above_hull_meV_per_atom": 0, "cohesive_energy_eV_per_atom": 5.35, "band_gap_eV": 0.0, "states_at_fermi_level_per_eV_per_atom": 0.46, "unenhanced_sommerfeld_coefficient_mJ_per_K2_per_mol_of_atoms": 1.08, "density_g_per_cm3": 9.96, "volume_Å3_per_atom": 15.02, "magnetic_order": "none", "dimensions_of_bonding": 3, "is_polar": false, "nearest_neighbours_Å": {"Mo–Mo": 2.47, "Mo–Ge": 2.76}, "neighbours": {"Mo": "10 Mo (2 at 2.47 and 8 at 3.02 Å) and 4 Ge at 2.76 Å", "Ge": "12 Mo at 2.76 Å [icosahedron]"}, "lowest_mixture_of_other_formulas": [{"formula": "Mo5Ge3", "space_group": "I4/mcm", "share_of_atoms": 0.667, "formation_energy_eV_per_atom": -0.105, "structure_is_from": "the Materials Project"}, {"formula": "Mo", "share_of_atoms": 0.333}], "energy_above_that_mixture_meV_per_atom": -85}, "measured": ["The measured Debye temperature is 510 K, from the specific heat, on an annealed sample (quoted by Flükiger, thesis, 1987).", "The measured superconducting critical temperature is 1.43 K (quoted by Alekseevskiĭ, Soviet Physics Uspekhi, 1968).", "Measured: band gap 0 eV (A15, a metal, no gap).", "Measured: density 9.7 g/cm³ (cubic).", "Measured: density 9.97 g/cm³ (β-W type, X-ray density).", "Measured: formation enthalpy -21 kJ/mol, or -0.0544 eV/atom.", "Measured: formation enthalpy -21 kJ/mol."], "notes_on_the_results": {"notes": ["The relaxed crystal is itself among the listed phases, one from the Materials Project, and the Materials Project or the COD lists a sample in its space group.", "No lower state came from starting with parallel spins."]}, "run_times": {"relaxation_and_ground_state": ["r²SCAN single point, 5 runs (8 atoms): from 3 s (256 k-points, light settings) to 10 s (256 k-points, spin-polarised, light settings) on 4 vCPUs (AMD EPYC), summing to 35 s.", "r²SCAN relaxation (8 atoms, 500 k-points, 4 steps): 26 s on 4 vCPUs (AMD EPYC).", "r²SCAN single point with band energies (8 atoms, 500 k-points, bands at 100 k-points): 10 s on 4 vCPUs (AMD EPYC).", "Together these used 4.7 vCPU-minutes."]}}